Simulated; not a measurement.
{"formula": "Fe4O5F3", "space_group": "P1", "property": "band gap", "method": {"name": "HSE06, without phonons or spin–orbit coupling", "program": "dft", "known_error": "In our tests on 44 magnetic insulators of 3d metals, HSE06 missed the measured gap, mostly an edge of absorption, by 0.7 eV on average, and was usually too wide."}, "notes": ["The least direct gap is taken within one spin.", "HSE06's band edges were sought on its k-mesh, at points where the ground state's bands lie at or near their edges, and where its own levels pointed to a narrower gap. So a place that symmetry doesn't fix is usually taken from those bands, and is only rough.", "HSE06 can hold up moments and open a false gap in a compound that is really a metal, as many with one d electron or a mixed valence are.", "Coordinates of k are in the reciprocal axes of the conventional cell.", "The remaining notes are on the crystal's structure and ground state.", "r²SCAN+U can choose the wrong magnetic order, or give one to a crystal that really has none."], "caution": "The crystal's structure or ground state is in some doubt; see the notes after the results.", "values": {"band_gap_eV": 1.4, "gap_type": "indirect", "valence_top_at": "zone-boundary point k = (0.5, 0, 0)", "conduction_bottom_at": "zone-boundary point k = (0, 0.5, 0.5)", "least_direct_gap_eV": 1.81, "least_direct_gap_at": "near k = (0.45, −0.33, 0.46)", "sizes_of_the_largest_moments_within_atomic_spheres_μB": {"Fe": 3.97, "O": 0.16, "F": 0.11}}, "structure": {"cell": {"a": 4.654, "b": 5.968, "c": 9.317, "alpha": 89.34, "beta": 85.74, "gamma": 89.21}, "sites": [["Fe", "1a", 0, 0, 0], ["Fe", "1a", 0.0025, 0.5045, 0.5139], ["Fe", "1a", 0.0125, 0.9912, 0.5096], ["Fe", "1a", 0.4546, 0.7538, 0.2364], ["Fe", "1a", 0.4787, 0.7526, 0.7307], ["Fe", "1a", 0.4996, 0.2524, 0.2576], ["Fe", "1a", 0.5494, 0.2353, 0.7687], ["Fe", "1a", 0.9715, 0.5, 0.0129], ["O", "1a", 0.1655, 0.758, 0.0942], ["O", "1a", 0.2015, 0.7446, 0.595], ["O", "1a", 0.2958, 0.4868, 0.3488], ["O", "1a", 0.2886, -0.004, 0.8572], ["O", "1a", 0.3074, 0.0142, 0.3475], ["O", "1a", 0.6809, 0.4939, 0.1625], ["O", "1a", 0.7016, 0.0117, 0.1543], ["O", "1a", 0.6978, 0.4916, 0.6597], ["O", "1a", 0.7044, -0.0027, 0.6533], ["O", "1a", 0.8197, 0.2419, 0.9152], ["F", "1a", 0.204, 0.2569, 0.1007], ["F", "1a", 0.2018, 0.2458, 0.6059], ["F", "1a", 0.2953, 0.4962, 0.8568], ["F", "1a", 0.7804, 0.7415, 0.9044], ["F", "1a", 0.8069, 0.751, 0.4033], ["F", "1a", 0.8066, 0.2497, 0.4094]], "relaxed_in": "r²SCAN+U (U = 2.5 eV on Fe)", "starting_structure": "a calculated one from the Materials Project"}, "ground_state": {"method": "r²SCAN+U", "program": "dft", "energy_above_hull_meV_per_atom": 74, "band_gap_eV": 0.45, "magnetic_order": "ferrimagnetic"}, "notes_on_the_results": {"notes": ["Both edges belong to the spin of the negative moments.", "The remaining notes are on the crystal's structure and ground state.", "Another structure of this formula, one from the Materials Project in space group Amm2, lies 8 meV per atom below the crystal."]}, "run_times": {"this_property": ["HSE06 single point with band energies (24 atoms, 30 k-points, bands at 9 k-points, spin-polarised): 92 s on 16 vCPUs (AMD EPYC)."]}}